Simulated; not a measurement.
{"formula": "VCoNi14", "space_group": "Amm2", "property": "orbital make-up of the electronic states", "method": {"name": "r²SCAN, with Löwdin's projections of the states", "program": "our DFT code", "known_error": "In our tests on 61 crystals, our DFT code and VASP agreed within 0.05 eV on a centre and 1 point on a share nine times in ten, but another choice of orbitals often changes a share by 10 to 60% of itself, and typically moves a centre by 0.1 eV, or by 0.3 for an early metal's d and 0.7 for a metal's p."}, "notes": ["Our DFT code projects the states on free atoms' orbitals, made orthogonal by Löwdin's method, and our own script averages over energy, so counts and shares are approximate.", "A shell's centre is the mean energy of the middle 80% of its filled states, over all its element's atoms, and its marks are the means around their 10% and 90% points. Its count includes its share of the bonds, so a formally empty shell has one too.", "Energies are from the Fermi level, and states are counted down to −12 eV, or −17 for V 3d. A shell may have gaps between its marks, so its centre is a mean and needn't be a level. Weight in a distant band can pull a mark far out, and the centre too.", "Densities of states are of both spins, and are converged to about 5%, except beside narrow peaks and in dips. Those at the Fermi level are averaged over about 0.1 eV, so beside a steep edge they take in its tail.", "The rest of the states lies in shells that aren't named, such as most elements' outer s, or in no orbital, as between the atoms. Most metals' empty p shells aren't projected on, so their neighbours' counts and shares take in part of that weight.", "The remaining notes are on the crystal's structure and ground state.", "r²SCAN puts the magnetic metals Cr, Fe and Co too low in energy beside many of their compounds, so one that has been made can seem unstable, most of all where that element is among its competing phases.", "r²SCAN can give a metal moments that are too large, or that the real one lacks, and can choose the wrong order."], "structure": {"cell": {"a": 8.087, "b": 4.925, "c": 8.562}, "sites": [["V", "2a", 0, 0, 0], ["Co", "2a", 0, 0, 0.5009], ["Ni", "2b", 0.5, 0, 0.1692], ["Ni", "2b", 0.5, 0, 0.669], ["Ni", "4c", 0.2485, 0, 0.3365], ["Ni", "4c", 0.2498, 0, 0.8358], ["Ni", "4d", 0, 0.249, 0.7503], ["Ni", "4e", 0.5, 0.2496, 0.9189], ["Ni", "8f", 0.2493, 0.249, 0.5856]], "relaxed_in": "r²SCAN", "starting_structure": "a calculated one from the Alexandria database"}, "values": {"filled_shells": {"V 3d": {"electrons_per_atom": 4.0, "centre_eV": -2.79, "lower_mark_eV": -4.9, "upper_mark_eV": -0.5}, "Co 3d": {"electrons_per_atom": 7.8, "centre_eV": -2.83, "lower_mark_eV": -4.8, "upper_mark_eV": -0.8}, "Ni 3d": {"electrons_per_atom": 8.8, "centre_eV": -2.34, "lower_mark_eV": -4.3, "upper_mark_eV": -0.7}}, "states_at_the_fermi_level_per_eV_per_atom": 1.13, "mean_states_per_eV_per_atom_in_ranges_from_the_fermi_level": {"−1.5 to 0 eV": 1.72, "−0.3 to 0 eV": 1.23, "0 to 0.3 eV": 1.11, "0 to 1.5 eV": 0.85}, "shares_at_the_fermi_level_percent": {"Ni 3d": 82, "Co 3d": 5, "V 3d": 5, "the rest": 8}, "states_at_the_fermi_level_per_eV_per_atom_of_its_element": {"V 3d": 0.89, "Co 3d": 0.93, "Ni 3d": 1.06}}, "ground_state": {"method": "r²SCAN", "program": "our DFT code", "energy_above_hull_meV_per_atom": 55, "magnetic_order": "ferrimagnetic"}, "notes_on_the_results": {"notes": ["Within 1.5 eV of the Fermi level the density of states, per eV and atom and averaged over about 0.1 eV, is highest (2.64) at the lower end of that range. Within 1.5 eV of the Fermi level it is lowest (0.44) at the upper end of that range."]}, "run_times": {"this_property": ["Our DFT code, r²SCAN single point with density of states (16 atoms, 320 k-points, 1,800-point k-mesh for the density of states, spin-polarised): 7.3 min on 16 vCPUs (Intel Xeon)."]}}